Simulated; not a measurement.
{"formula": "HgP2", "space_group": "P6_3/mmc", "property": "surface energy and band edges", "of": {"face": "(0 0 0 1)", "terminations": ["Hg, with P at 3.04 Å beneath it as cut", "P, with P at 1.23 Å beneath it as cut"]}, "method": {"name": "r²SCAN+rVV10 on a slab, with HSE06 for the band edges that are marked so", "program": "dft", "known_error": "In our tests on ten faces, ionisation energies were on average 0.4 eV off in HSE06 and 0.8 in r²SCAN, and up to 1.1 and 1.7 too low (MgO), and seven faces' affinities 0.3 and 0.4 eV off on average, and up to 0.9 and 1.2; the surface energy is untested."}, "notes": ["Layers, chains or molecules can stay where the learned potential left them, with forces under the limit, so the outer atoms' moves are unsure.", "The cut breaks no bond between nearest neighbours.", "The slab's two sides differ, so its energy and stress are their means, and any pair of numbers is in the order of the terminations.", "The slab is bare and stoichiometric. A learned potential (PET-OMat) chose its cut and starting positions, from which r²SCAN+rVV10 relaxed it, with its middle held. A reconstruction may have been missed.", "The values leave out spin–orbit coupling."], "caution": "The crystal's structure or ground state is in some doubt; see the notes after the results.", "structure": {"cell": {"a": 3.264, "c": 14.633}, "sites": [["Hg", "2b", 0, 0, 0.25], ["P", "4f", "1/3", "2/3", 0.042]], "relaxed_in": "r²SCAN+rVV10", "starting_structure": "a calculated one from the Alexandria database", "slab": {"atoms": 12, "thickness_A": 29.3, "surface_cell": {"a": 3.26, "b": 3.26, "gamma": 120.0}}}, "values": {"mean_surface_energy_J_per_m2": 0.23, "cleavage_energy_meV_per_A2": 28.4, "ionisation_energy_eV": [4.78, 5.06], "electron_affinity_eV": [4.39, 4.67], "ionisation_energy_hse06_eV": [4.52, 4.91], "electron_affinity_hse06_eV": [4.11, 4.49], "mean_tensile_surface_stress_averaged_over_directions_N_per_m": 0.0, "outer_atoms_move_out_from_slab_middle_A": [{"Hg": -0.2}, {"P": 0.01}]}, "ground_state": {"method": "r²SCAN+rVV10", "program": "dft", "energy_above_hull_meV_per_atom": 38, "magnetic_order": "none"}, "notes_on_the_results": {"notes": ["Another cut of this face gives 0.45 J/m².", "The remaining notes are on the crystal's structure and ground state.", "Another structure of this formula, one built by analogy with a form of CdP₂, in space group Pna2_1, lies 34 meV per atom below the crystal.", "In r²SCAN+rVV10, a gap as narrow as this crystal's is often half the real one, or less."]}, "run_times": {"this_property": ["The learned potential PET-OMat, first guess at the structure, which DFT may not use (6 atoms): 12 s on 4 vCPUs (AMD EPYC).", "The learned potential PET-OMat, screening and relaxations of candidate slabs, 2 runs (at most 128 atoms): 96 s (1 face) and 4.9 min (13 faces) on 16 vCPUs (AMD EPYC).", "r²SCAN+rVV10 single point, 9 runs: from 5 s (6 atoms, 243 k-points) to 44 s (12 atoms, 45 k-points, cell with vacuum) on 4 vCPUs (Intel Xeon), summing to 3.1 min.", "r²SCAN+rVV10 single point, 2 runs (cell with vacuum): 29 s (24 atoms, 45 k-points) and 32 s (30 atoms, 18 k-points) on 16 vCPUs (Intel Xeon).", "r²SCAN+rVV10 relaxation in a fixed cell, 2 runs (cell with vacuum, 4 steps): 9 s (6 atoms, 49 k-points) and 22 s (12 atoms, 28 k-points) on 4 vCPUs (Intel Xeon).", "r²SCAN+rVV10 relaxation in a fixed cell, 3 runs (cell with vacuum): from 8 s (12 atoms, 49 k-points, 4 steps) to 2.5 min (30 atoms, 14 k-points, 22 steps) on 16 vCPUs (Intel Xeon), summing to 3.0 min.", "r²SCAN+rVV10 single point with band energies, 3 runs: from 5 s (6 atoms, 128 k-points, bands at 1 k-point) to 25 s (12 atoms, 81 k-points, bands at 19 k-points, cell with vacuum) on 4 vCPUs (Intel Xeon), summing to 45 s.", "r²SCAN+rVV10 single point with band energies (24 atoms, 45 k-points, bands at 37 k-points, cell with vacuum): 39 s on 16 vCPUs (Intel Xeon).", "HSE06 single point with band energies (6 atoms, 128 k-points, bands at 6 k-points): 11 s on 16 vCPUs (AMD EPYC).", "HSE06 single point, 2 runs (cell with vacuum): 5 s (6 atoms, 25 k-points) and 19 s (12 atoms, 15 k-points) on 16 vCPUs.", "Together these used 3.4 vCPU-hours.", "These runs were for 3 cuts of its faces together."]}}